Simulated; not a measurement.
{"formula": "NaLi2BP2O8", "space_group": "P-1", "property": "electronic permittivity and Born charges", "method": {"name": "HSE06 perturbation theory, with the ions held, on the structure from r²SCAN", "program": "dft", "known_error": "In our tests of HSE06 on 19 crystals without moments, the electronic permittivity was typically 2% from the measured one, and at worst 35% too low."}, "notes": ["The indices and the reflectance, at normal incidence, hold well below the gap and above the vibrations, and the polarisability is by Clausius and Mossotti's relation. A single permittivity is a mean over directions, and the single index and the reflectance follow from the mean electronic permittivity. The principal indices are listed lowest first, and the birefringence is their spread.", "Tensors have x along a and y in the plane of a and b, and a Born tensor is that of the atom at its site's listed position, with a row for each direction of the field. An element's sites are numbered in the structure's order.", "The structure's stability wasn't tested in HSE06.", "The remaining notes are on the crystal's structure and ground state.", "The gap in r²SCAN is typically 20 to 30% too narrow, by our tests."], "structure": {"cell": {"a": 5.422, "b": 7.381, "c": 7.983, "alpha": 76.73, "beta": 70.82, "gamma": 87.43}, "sites": [["Na", "2i", 0.2458, 0.1185, 0.2435], ["Li", "2i", 0.1905, 0.4984, 0.3575], ["Li", "2i", 0.3563, 0.4683, 0.9038], ["B", "2i", 0.2489, 0.0469, 0.7339], ["P", "2i", 0.1224, 0.7731, 0.0465], ["P", "2i", 0.3543, 0.7502, 0.5542], ["O", "2i", 0.0034, 0.8622, 0.2163], ["O", "2i", 0.0867, 0.2865, 0.0161], ["O", "2i", 0.1437, 0.6243, 0.555], ["O", "2i", 0.2243, 0.9348, 0.6074], ["O", "2i", 0.3001, 0.6213, 0.0961], ["O", "2i", 0.3032, 0.9322, 0.8935], ["O", "2i", 0.4672, 0.1827, 0.649], ["O", "2i", 0.487, 0.3347, 0.3243]], "relaxed_in": "r²SCAN", "starting_structure": "a measured one from the Crystallography Open Database"}, "values": {"electronic_permittivity": 2.38, "refractive_index": 1.54, "principal_refractive_indices": [1.524, 1.547, 1.559], "birefringence": 0.035, "reflectance_below_the_gap": 0.046, "electronic_polarisability_Å3_per_formula_unit": 11.1, "electronic_permittivity_tensor": [[2.34, -0.01, -0.04], [-0.01, 2.4, 0.01], [-0.04, 0.01, 2.41]], "born_charges_e": [{"site": "Na", "mean": 1.13, "tensor": [[1.31, 0, 0.05], [0.02, 1.0, 0.01], [0.07, 0.03, 1.08]]}, {"site": "Li1", "mean": 1.12, "tensor": [[1.17, 0.02, 0.07], [0.04, 1.13, -0.03], [0.04, -0.04, 1.06]]}, {"site": "Li2", "mean": 1.12, "tensor": [[1.13, -0.04, -0.07], [-0.04, 1.2, -0.04], [-0.02, -0.03, 1.02]]}, {"site": "B", "mean": 2.54, "tensor": [[2.16, 0.02, -0.42], [-0.16, 2.58, 0.14], [-0.51, -0.04, 2.89]]}, {"site": "P1", "mean": 3.33, "tensor": [[3.03, -0.38, -0.12], [-0.13, 3.42, 0.15], [-0.13, -0.09, 3.53]]}, {"site": "P2", "mean": 3.38, "tensor": [[3.12, 0.23, -0.17], [0.1, 3.48, -0.18], [-0.11, 0.21, 3.55]]}, {"site": "O1", "mean": -1.65, "tensor": [[-1.45, 0.55, 0.38], [0.54, -1.72, -0.67], [0.44, -0.72, -1.77]]}, {"site": "O2", "mean": -1.44, "tensor": [[-1.71, -0.26, -0.1], [-0.37, -1.37, -0.08], [-0.12, -0.03, -1.25]]}, {"site": "O3", "mean": -1.53, "tensor": [[-1.79, -0.57, -0.01], [-0.61, -1.6, -0.05], [0.03, -0.05, -1.18]]}, {"site": "O4", "mean": -1.66, "tensor": [[-1.08, 0.09, 0.06], [0.08, -2.33, -0.61], [0.03, -0.76, -1.56]]}, {"site": "O5", "mean": -1.56, "tensor": [[-1.69, 0.54, -0.19], [0.58, -1.66, 0.15], [-0.21, 0.17, -1.33]]}, {"site": "O6", "mean": -1.61, "tensor": [[-1.15, -0.01, 0.14], [0.01, -1.44, 0.6], [0.1, 0.74, -2.24]]}, {"site": "O7", "mean": -1.66, "tensor": [[-1.42, -0.43, 0.7], [-0.38, -1.31, 0.36], [0.78, 0.46, -2.25]]}, {"site": "O8", "mean": -1.52, "tensor": [[-1.64, 0.24, -0.32], [0.32, -1.37, 0.25], [-0.38, 0.15, -1.54]]}]}, "ground_state": {"method": "r²SCAN", "program": "dft", "energy_above_hull_meV_per_atom": 0, "magnetic_order": "none"}, "run_times": {"this_property": ["HSE06 single point (28 atoms, 12 k-points): 14 s on 16 vCPUs (AMD EPYC).", "HSE06 DFPT permittivity and Born charges with their ground state (28 atoms, 12 k-points, further k-points of its own for the field's response): 80 s on 16 vCPUs (AMD EPYC).", "Together these used 25 vCPU-minutes."]}}